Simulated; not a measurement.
{"formula": "C16H15FN2Pd", "space_group": "C2/c", "property": "Bader charges", "method": {"name": "r²SCAN+rVV10, with Bader's analysis of the density", "program": "our DFT code", "known_error": "In our tests on over 100 crystals, our DFT code's and VASP's mean charges of an element differed by 0.01 e in the median, and by about 0.3 e at most, in perchlorates, where our DFT code's match a calculation with all the electrons."}, "notes": ["Sites are numbered by element in the order of the structure's list, and are given only where an element's atoms differ by 0.05 e or more.", "A Bader charge is not an oxidation state: in a salt it's usually smaller, and in an alloy it also counts how the atoms share the space.", "Our own script averages the atoms' charges, and gives any maximum of the density on a bond between two like atoms of a non-metal or metalloid to those atoms.", "The remaining notes are on the crystal's structure and ground state.", "In a crystal of molecules, the gap in r²SCAN+rVV10 was typically 35 to 45% narrower than by G₀W₀ in our tests."], "values": {"mean_charges_e": {"N": -1.27, "H": 0.09, "Pd": 0.7, "C": 0.08, "F": -0.77}, "charges_of_unlike_sites_e": {"H1": 0.13, "H2": 0.04, "H3": 0.04, "H4": 0.12, "H5": 0.12, "H6": 0.1, "H7": 0.09, "H8": 0.07, "C1": -0.08, "C2": -0.12, "C3": -0.08, "C4": -0.09, "C5": 0.5, "C6": 0.5, "C7": -0.03, "C8": -0.02, "C9": -0.02}, "mean_basin_volumes_Å3": {"N": 12.9, "H": 6.2, "Pd": 18.4, "C": 11.3, "F": 15.8}}, "structure": {"cell": {"a": 17.02, "b": 9.924, "c": 9.208, "beta": 117.32}, "sites": [["N", "8f", 0.1337, 0.0831, 0.3314], ["H", "4e", 0, 0.4896, 0.25], ["H", "8f", -0.0033, 0.3817, 0.5136], ["H", "8f", 0.004, 0.136, 0.5193], ["H", "8f", 0.1223, 0.2541, 0.1967], ["H", "8f", 0.1133, 0.3871, 0.4992], ["H", "8f", 0.1568, 0.085, 0.977], ["H", "8f", 0.1792, 0.4272, 0.9077], ["H", "8f", 0.2153, 0.2253, 0.7103], ["Pd", "4e", 0, 0.0816, 0.25], ["C", "4e", 0, 0.5992, 0.25], ["C", "4e", 0, 0.8836, 0.25], ["C", "8f", -0.0008, 0.3292, 0.6192], ["C", "8f", 0.0016, 0.1888, 0.6212], ["C", "8f", 0.1689, 0.182, 0.2798], ["C", "8f", 0.1882, 0.007, 0.9399], ["C", "8f", 0.1843, 0.3983, 0.5513], ["C", "8f", 0.2209, 0.4998, -0.0018], ["C", "8f", 0.2408, 0.3071, 0.6661], ["F", "4e", 0, 0.2895, 0.25]], "relaxed_in": "r²SCAN+rVV10", "starting_structure": "a measured one from the Crystallography Open Database"}, "ground_state": {"method": "r²SCAN+rVV10", "program": "our DFT code", "energy_above_hull_meV_per_atom": 224, "magnetic_order": "none"}, "notes_on_the_results": {"notes": ["The basins leave out 3% of the cell, where the density is under 0.001 electrons per bohr³.", "The remaining notes are on the crystal's structure and ground state.", "Its volume ends 6% smaller than in the measured structure from which it began. The calculation leaves out thermal and zero-point expansion."]}, "run_times": {"this_property": ["Our DFT code, r²SCAN+rVV10 single point with Bader charges (70 atoms, 60 k-points): 45 s on 16 vCPUs (Intel Xeon)."]}}